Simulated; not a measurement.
{"series": "Ions by the loss of Cl from CoH₃₋ₙClₙ, in the gas", "what_changes": "the number of H ligands that Cl replaces, n", "about": "These values are gathered from the members' own records, and the series may have further members that aren't given here. A pair of members is compared in the methods that have both. The methods disagree on it if two put it in opposite orders, each by more than any stated margin, and it's otherwise too close to tell if one is within that margin. Signs are counted likewise. A percentage is null where the mean size is within the margin. Agreement between methods doesn't show that they're right.", "quantities": [{"quantity": "the threshold at 0 K of dissociative attachment, with the electron on what is lost, in eV", "methods_and_checks": ["A threshold is the least energy that an electron has to bring for the parts at rest, with no barrier or resonance calculated, and a negative one means that the step gives out energy. Single points in PySCF, in a triple-zeta basis with diffuse functions (quadruple zeta for CCSD(T)), on ωB97X-D3(BJ) structures, with a shared spin–orbit shift and, unless the value is vertical, zero-point energy. A member may never have been made. Each ion has the lowest form that any start reached. Other isomers weren't searched for, and may lie lower. Thresholds of attachment aren't checked against measurements."], "members": [{"member": "e⁻ + CoH2Cl → CoH2 + Cl⁻", "note": "The methods disagree on the spin of CoH2Cl: the quintet is lower in PBE0-D3(BJ), by up to 0.13 eV. The relaxed CoH2Cl is taken as the singlet in every method. ωB97M-V is 0.40 eV from CCSD(T) for this value, so the main value is unsure. Its own record has more doubts.", "ωB97M-V": -1.31, "PBE0-D3(BJ)": -1.4, "r²SCAN-D4": -0.71, "B2GP-PLYP-D3(BJ)": -1.03, "CCSD(T)": -0.91}, {"member": "e⁻ + CoHCl2 → CoHCl + Cl⁻", "note": "In the reference determinant of CCSD(T), CoHCl2 is a mixture of spins (⟨S²⟩ is 2.32, against 2.00 for a pure triplet), which makes CCSD(T) and B2GP-PLYP-D3(BJ) less sure.", "ωB97M-V": -0.94, "PBE0-D3(BJ)": -0.78, "r²SCAN-D4": -0.29, "B2GP-PLYP-D3(BJ)": -1.15, "CCSD(T)": -0.71}, {"member": "e⁻ + CoCl3 → CoCl2 + Cl⁻", "ωB97M-V": -1.98, "PBE0-D3(BJ)": -1.58, "r²SCAN-D4": -1.04, "B2GP-PLYP-D3(BJ)": -1.86, "CCSD(T)": -1.7}], "agreement": {"margin": 0.05, "all methods": {"on_each_member's_sign": {"agree": 3, "disagree": 0}, "on_each_pair's_order": {"agree": 2, "disagree": 1}}, "PBE0-D3(BJ) against ωB97M-V": {"on_each_member's_sign": {"agree": 3, "disagree": 0}, "on_each_pair's_order": {"agree": 3, "disagree": 0}, "mean_difference": 0.157, "mean_absolute_difference_as_percent_of_the_mean_size": 15.4, "mean_absolute_difference_in_changes_between_members_as_percent_of_their_mean_size": 47.1}, "r²SCAN-D4 against ωB97M-V": {"on_each_member's_sign": {"agree": 3, "disagree": 0}, "on_each_pair's_order": {"agree": 3, "disagree": 0}, "mean_difference": 0.73, "mean_absolute_difference_as_percent_of_the_mean_size": 51.8, "mean_absolute_difference_in_changes_between_members_as_percent_of_their_mean_size": 32.7}, "B2GP-PLYP-D3(BJ) against ωB97M-V": {"on_each_member's_sign": {"agree": 3, "disagree": 0}, "on_each_pair's_order": {"agree": 2, "disagree": 1}, "mean_difference": 0.0633, "mean_absolute_difference_as_percent_of_the_mean_size": 14.4, "mean_absolute_difference_in_changes_between_members_as_percent_of_their_mean_size": 47.1}, "CCSD(T) against ωB97M-V": {"on_each_member's_sign": {"agree": 3, "disagree": 0}, "on_each_pair's_order": {"agree": 3, "disagree": 0}, "mean_difference": 0.303, "mean_absolute_difference_as_percent_of_the_mean_size": 21.5, "mean_absolute_difference_in_changes_between_members_as_percent_of_their_mean_size": 16.3}}}, {"quantity": "the threshold at 0 K of dissociative ionisation, in eV", "methods_and_checks": ["A threshold is the least energy that an electron has to bring for the parts at rest, with no barrier or resonance calculated, and a negative one means that the step gives out energy. Single points in PySCF, in a triple-zeta basis with diffuse functions (quadruple zeta for CCSD(T)), on ωB97X-D3(BJ) structures, with a shared spin–orbit shift and, unless the value is vertical, zero-point energy. A member may never have been made. Each ion has the lowest form that any start reached. Other isomers weren't searched for, and may lie lower. The check that follows covers only the members that are marked as within it. On 16 measured thresholds of dissociative ionisation (of halomethanes, three hydrides and three carbonyls), ωB97M-V is off by a mean of 0.25 eV (2.1%), which passes the limit of 3% that was set beforehand, as do its trends."], "members": [{"member": "e⁻ + CoH2Cl → CoH2⁺ (rearranged) + Cl + 2 e⁻", "note": "CoH2⁺ has 1 new H–H contact at a bonding distance (0.79 Å). So this value isn't comparable with an intact ion's. The methods disagree on the spin of CoH2Cl: the quintet is lower in PBE0-D3(BJ), by up to 0.13 eV. The relaxed CoH2Cl is taken as the singlet in every method. ωB97M-V is 0.48 eV from CCSD(T) for this value, so the main value is unsure. Its own record has more doubts.", "ωB97M-V": 9.6, "PBE0-D3(BJ)": 9.55, "r²SCAN-D4": 10.39, "B2GP-PLYP-D3(BJ)": 9.55, "CCSD(T)": 10.08}, {"member": "e⁻ + CoHCl2 → CoHCl⁺ (rearranged) + Cl + 2 e⁻", "note": "CoHCl⁺ has 1 stretched or broken Co–H bond (2.92 Å) and 1 new Cl–H contact at a bonding distance (1.29 Å). So this value isn't comparable with an intact ion's. ωB97M-V is 0.39 eV from CCSD(T) for this value, so the main value is unsure. In the reference determinant of CCSD(T), CoHCl2 is a mixture of spins (⟨S²⟩ is 2.32, against 2.00 for a pure triplet), which makes CCSD(T) and B2GP-PLYP-D3(BJ) less sure.", "ωB97M-V": 11.12, "PBE0-D3(BJ)": 11.34, "r²SCAN-D4": 12.08, "B2GP-PLYP-D3(BJ)": 10.67, "CCSD(T)": 11.51}, {"member": "e⁻ + CoCl3 → CoCl2⁺ + Cl + 2 e⁻", "ωB97M-V": 12.43, "PBE0-D3(BJ)": 12.33, "r²SCAN-D4": 12.49, "B2GP-PLYP-D3(BJ)": 12.27, "CCSD(T)": 12.43}], "agreement": {"margin": 0.05, "all methods": {"on_each_member's_sign": {"agree": 3, "disagree": 0}, "on_each_pair's_order": {"agree": 3, "disagree": 0}}, "PBE0-D3(BJ) against ωB97M-V": {"on_each_member's_sign": {"agree": 3, "disagree": 0}, "on_each_pair's_order": {"agree": 3, "disagree": 0}, "mean_difference": 0.0233, "mean_absolute_difference_as_percent_of_the_mean_size": 1.1, "mean_absolute_difference_in_changes_between_members_as_percent_of_their_mean_size": 11.3}, "r²SCAN-D4 against ωB97M-V": {"on_each_member's_sign": {"agree": 3, "disagree": 0}, "on_each_pair's_order": {"agree": 3, "disagree": 0}, "mean_difference": 0.603, "mean_absolute_difference_as_percent_of_the_mean_size": 5.5, "mean_absolute_difference_in_changes_between_members_as_percent_of_their_mean_size": 31.8}, "B2GP-PLYP-D3(BJ) against ωB97M-V": {"on_each_member's_sign": {"agree": 3, "disagree": 0}, "on_each_pair's_order": {"agree": 3, "disagree": 0}, "mean_difference": -0.22, "mean_absolute_difference_as_percent_of_the_mean_size": 2.0, "mean_absolute_difference_in_changes_between_members_as_percent_of_their_mean_size": 14.1}, "CCSD(T) against ωB97M-V": {"on_each_member's_sign": {"agree": 3, "disagree": 0}, "on_each_pair's_order": {"agree": 3, "disagree": 0}, "mean_difference": 0.29, "mean_absolute_difference_as_percent_of_the_mean_size": 2.6, "mean_absolute_difference_in_changes_between_members_as_percent_of_their_mean_size": 17.0}}}, {"quantity": "the threshold at 0 K of dissociative attachment, with the electron on what remains, in eV", "methods_and_checks": ["A threshold is the least energy that an electron has to bring for the parts at rest, with no barrier or resonance calculated, and a negative one means that the step gives out energy. Single points in PySCF, in a triple-zeta basis with diffuse functions (quadruple zeta for CCSD(T)), on ωB97X-D3(BJ) structures, with a shared spin–orbit shift and, unless the value is vertical, zero-point energy. A member may never have been made. Each ion has the lowest form that any start reached. Other isomers weren't searched for, and may lie lower. Thresholds of attachment aren't checked against measurements."], "members": [{"member": "e⁻ + CoH2Cl → CoH2⁻ + Cl", "note": "The methods disagree on the spin of CoH2Cl: the quintet is lower in PBE0-D3(BJ), by up to 0.13 eV. The relaxed CoH2Cl is taken as the singlet in every method. ωB97M-V is 0.43 eV from CCSD(T) for this value, so the main value is unsure. Its own record has more doubts.", "ωB97M-V": 0.81, "PBE0-D3(BJ)": 0.76, "r²SCAN-D4": 1.2, "B2GP-PLYP-D3(BJ)": 0.9, "CCSD(T)": 1.24}, {"member": "e⁻ + CoHCl2 → CoHCl⁻ + Cl", "note": "In the reference determinant of CCSD(T), CoHCl2 is a mixture of spins (⟨S²⟩ is 2.32, against 2.00 for a pure triplet), which makes CCSD(T) and B2GP-PLYP-D3(BJ) less sure.", "ωB97M-V": 0.55, "PBE0-D3(BJ)": 0.78, "r²SCAN-D4": 1.07, "B2GP-PLYP-D3(BJ)": 0.13, "CCSD(T)": 0.8}, {"member": "e⁻ + CoCl3 → CoCl2⁻ + Cl", "note": "In the reference determinant of B2GP-PLYP-D3(BJ), CoCl2⁻ is a mixture of spins (⟨S²⟩ is 2.17, against 2.00 for a pure triplet), which makes B2GP-PLYP-D3(BJ) less sure.", "ωB97M-V": -0.92, "PBE0-D3(BJ)": -0.48, "r²SCAN-D4": 0.01, "B2GP-PLYP-D3(BJ)": -1.05, "CCSD(T)": -0.66}], "agreement": {"margin": 0.05, "all methods": {"on_each_member's_sign": {"agree": 2, "disagree": 0, "too_close_to_tell": 1}, "on_each_pair's_order": {"agree": 2, "disagree": 0, "too_close_to_tell": 1}}, "PBE0-D3(BJ) against ωB97M-V": {"on_each_member's_sign": {"agree": 3, "disagree": 0}, "on_each_pair's_order": {"agree": 2, "disagree": 0, "too_close_to_tell": 1}, "mean_difference": 0.207, "mean_absolute_difference_as_percent_of_the_mean_size": 31.6, "mean_absolute_difference_in_changes_between_members_as_percent_of_their_mean_size": 28.3}, "r²SCAN-D4 against ωB97M-V": {"on_each_member's_sign": {"agree": 2, "disagree": 0, "too_close_to_tell": 1}, "on_each_pair's_order": {"agree": 3, "disagree": 0}, "mean_difference": 0.613, "mean_absolute_difference_as_percent_of_the_mean_size": 80.7, "mean_absolute_difference_in_changes_between_members_as_percent_of_their_mean_size": 31.2}, "B2GP-PLYP-D3(BJ) against ωB97M-V": {"on_each_member's_sign": {"agree": 3, "disagree": 0}, "on_each_pair's_order": {"agree": 3, "disagree": 0}, "mean_difference": -0.153, "mean_absolute_difference_as_percent_of_the_mean_size": 28.1, "mean_absolute_difference_in_changes_between_members_as_percent_of_their_mean_size": 29.5}, "CCSD(T) against ωB97M-V": {"on_each_member's_sign": {"agree": 3, "disagree": 0}, "on_each_pair's_order": {"agree": 3, "disagree": 0}, "mean_difference": 0.313, "mean_absolute_difference_as_percent_of_the_mean_size": 41.2, "mean_absolute_difference_in_changes_between_members_as_percent_of_their_mean_size": 10.4}}}]}